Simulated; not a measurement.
{"formula": "TmAgSn", "space_group": "P6_3mc", "property": "optical response and colour of a metal", "method": {"name": "r²SCAN", "program": "our DFT code", "known_error": "In our tests on 21 metals, its reflectance near 633 nm missed the measured one by 4 percentage points in the median, but by 19 to 28 in copper, TiN and AuAl₂, and in an earlier test by 38 in VN."}, "notes": ["The spectrum is that of independent particles, without local fields or spin–orbit coupling. The free electrons' damping isn't calculated, but taken as 0.1 eV. The transitions between bands are smeared by 0.1 eV, and their lifetimes, which would smooth peaks and dips, are left out.", "A reflectance is a flat surface's at normal incidence, and the colour is that of its mirror reflection in daylight. They and ε are means over polarisations. The film is free-standing and has that mean ε, and the sunlight is AM1.5G. The sphere is far smaller than the wavelength, and a value for a range is a mean over photon energy. The dip is the lowest clear local minimum from 390 to 750 nm, and its place is only rough.", "r²SCAN puts the filled d bands of Ag too high, so any transitions from them begin too low, in a true metal by some tenths of an eV. The 4f electrons of Tm are held in the core, so every transition from or to them is missing.", "The lowest plasmon is taken as the first energy at which ε₁ rises through zero with an ε₂ under 2, or under 5 if that zero is sharp. The strongest peak of energy loss can lie far higher. Over 8 eV ε₁ often grazes zero, so the plasmon can be many eV wide, and another zero could have counted. Its energy hasn't been tested against measurement.", "The remaining notes are on the crystal's structure and ground state.", "Tm is calculated as trivalent, with its 4f electrons held in the core, so their moment and levels are left out. Its PAW file is pslibrary's, regenerated with an added f projector that was set by agreement with VASP.", "The ground state's values with spin–orbit coupling are our DFT code's without it, plus the changes that VASP finds in r²SCAN, since our DFT code can't add it with our PAW files that hold 4f electrons in the core."], "caution": "The crystal's structure or ground state is in some doubt; see the notes after the results.", "structure": {"cell": {"a": 4.663, "c": 7.334}, "sites": [["Tm", "2a", 0, 0, 0], ["Ag", "2b", "1/3", "2/3", 0.1782], ["Sn", "2b", "1/3", "2/3", 0.7788]], "relaxed_in": "r²SCAN", "starting_structure": "a calculated one from the Materials Project"}, "values": {"unscreened_plasma_energy_of_free_electrons_eV": 2.08, "least_unscreened_plasma_energy_over_polarisations_eV": 1.44, "polarisation_of_plasmon_and_onset": "across c", "lowest_plasmon_eV": 13.22, "interband_onset_eV": null, "reflectance_percent": {"450 nm": 48, "550 nm": 56, "633 nm": 58, "650 nm": 57}, "permittivity_at_633_nm": {"ε1": 16, "ε2": 34}, "dip_in_reflectance": {"wavelength_nm": 410, "reflectance_percent": 44}, "interband_ε2": {"0.5 eV": 4.8, "0.75 eV": 3.6, "1 eV": 20, "1.25 eV": 15, "1.5 eV": 13, "2 eV": 34, "3 eV": 13, "5 eV": 7.7}, "colour_CIELAB": {"L*": 80, "a*": -1, "b*": 8, "C*": 8}, "sunlight_absorbed_by_an_opaque_piece_percent": 50, "daylight_through_a_10_nm_film_percent": 16, "width_of_hyperbolic_range_eV": 0.01, "absorption_of_a_small_sphere_in_water_um2_per_um3": {"400 to 700 nm": 12, "700 to 1350 nm": 2.7}, "mean_interband_ε2_from_800_to_2500_nm": 11}, "ground_state": {"method": "r²SCAN", "program": "our DFT code", "energy_above_hull_meV_per_atom": 0, "magnetic_order_without_4f_moments": "none"}, "notes_on_the_results": {"notes": ["The free electrons' plasma energy is 2.08 eV (2.3 across c and 1.4 along c). The plasmon is given for light polarised across c, where the crystal conducts best. That polarisation's ε₁ first rises through zero at 0.45 eV, but with an ε₂ of 12 that is too damped to count as a plasmon. The lowest zero that is sharp, or has little loss, is the plasmon at 13.22 eV.", "Up to 8 eV, the mean ε₂ of the transitions between bands has local peaks of 18 at 1.1 eV, 34 at 2.0 eV and 16 at 3.8 eV. For light polarised across c, the ε₂ of the transitions between bands is already over 1 at 0.3 eV, the lowest energy that is looked at, so no onset is given. A clear window, in which it stays under 1 just above the plasmon, is looked for only where the plasmon lies under 5 eV.", "The absorption of a small sphere of it in water has no strong, clear peak between 0.5 and 5 eV, but rises to 72 μm² per μm³ by 5 eV. The sphere's plasmon needs ε₁ near −3.5 and a small ε₂.", "From 2.34 eV to 3.04 eV, ε₁ is negative for one polarisation and positive for another, and that is the widest of several such stretches. But to count as hyperbolic it has to be larger in size than ε₂ in both, and no such range is 0.05 eV wide. Within that stretch it comes nearest at 2.83 eV, where ε is 3.4 + 13i across c and −3.7 + 14i along c.", "The remaining notes are on the crystal's structure and ground state.", "Only estimates put some other structures of this formula higher, so one may still be lower. They rest partly on a stored DFT result in VASP's r²SCAN, shifted by a fit to the scale of our DFT code's r²SCAN, and partly on structures that a learned potential relaxed, and DFT didn't."]}, "run_times": {"this_property": ["Our DFT code, r²SCAN single point with independent-particle optics (6 atoms, 600 k-points, 50 empty bands): 11 min on 4 vCPUs (AMD EPYC)."]}}